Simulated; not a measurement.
{"formula": "ZnInSb", "space_group": "Pnma", "property": "Bader charges", "method": {"name": "r²SCAN+rVV10, with Bader's analysis of the density", "program": "our DFT code", "known_error": "In our tests on over 100 crystals, our DFT code's and VASP's mean charges of an element differed by 0.01 e in the median, and by about 0.3 e at most, in perchlorates, where our DFT code's match a calculation with all the electrons."}, "notes": ["A Bader charge is not an oxidation state: in a salt it's usually smaller, and in an alloy it also counts how the atoms share the space.", "Our own script averages the atoms' charges, and gives any maximum of the density on a bond between two like atoms of a non-metal or metalloid to those atoms.", "Electrons between the atoms, as in an electride, count as an atom's unless the density has a maximum there.", "The values leave out spin–orbit coupling."], "structure": {"cell": {"a": 8.863, "b": 4.566, "c": 7.258}, "sites": [["Zn", "4c", 0.1599, 0.25, 0.0851], ["In", "4c", 0.4633, 0.25, 0.8468], ["Sb", "4c", 0.3373, 0.25, 0.3826]], "relaxed_in": "r²SCAN+rVV10", "starting_structure": "a calculated one from the Alexandria database"}, "values": {"mean_charges_e": {"Zn": 0.22, "In": 0.37, "Sb": -0.59}, "mean_basin_volumes_Å3": {"Zn": 16.5, "In": 25.6, "Sb": 31.3}}, "ground_state": {"method": "r²SCAN+rVV10", "program": "our DFT code", "energy_above_hull_meV_per_atom": 134, "magnetic_order": "none"}, "run_times": {"this_property": ["Our DFT code, r²SCAN+rVV10 single point with Bader charges (12 atoms, 320 k-points): 11 s on 16 vCPUs (AMD EPYC)."]}}